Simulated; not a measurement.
{"series": "Al through openings in monolayer 1H-TaS₂", "what_changes": "the opening", "about": "These values are gathered from the members' own records, and the series may have further members that aren't given here. A pair of members is compared in the methods that have both. The methods disagree on it if two put it in opposite orders, each by more than any stated margin, and it's otherwise too close to tell if one is within that margin. Signs are counted likewise. A percentage is null where the mean size is within the margin. Agreement between methods doesn't show that they're right.", "quantities": [{"quantity": "the barrier for one neutral atom to pass through, from where it lands on the upper face (0 where it falls into the opening; a low one can hide a deep trap, as it leaves out the energy to get away), in eV", "methods_and_checks": ["Plane-wave PAW DFT in our DFT code, on a neutral, free-standing sheet. r²SCAN+rVV10 (in TaS₂ and NbS₂, rev-vdW-DF2) relaxed the minima and paths, which the learned potential PET-MAD-S 1.6 proposed, and the other functionals are single points at its structures. The barriers are unchecked, as we found no measured one for a metal's passage through a known opening. Against related measurements, mostly on supported sheets or bulk crystals, r²SCAN+rVV10 missed two of our marks. Taking a top under the free atom's energy plus 0.3 eV as passable, it gave 4 of 5 reported outcomes (3 of them inferred with DFT's help), but not the only one that was blocked, Au at bilayer silica. For K on graphene it gave a binding 46% (0.46 eV) stronger, and a height just over 7% lower, than those on graphite, against marks of 25% and 7%. It met our marks on 6 bond lengths in graphene's holes (1.2% off on average; 4 are EXAFS fits of N-doped carbon powders) and on adatoms' sites and magnetism (5 of 6 right, but not Co's site). The search can miss a lower path or minimum. A second one, with other random starts and twice the effort, moved 5 of 58 random cases' barriers by over 0.1 eV: one down by 0.4 eV (53%), and four up by 8 to 14%. Another learned potential led DFT to a barrier over 0.1 eV lower in 2 of 27 (by 4 to 5%), and to such a deeper minimum in 1 of 28 (by 7% of its binding). Cells about twice as large moved 10 barriers by 0.05 eV on average (1.5% of their mean, but 45% of the smallest), and their binding energies by up to 7%, though the cases that depend most on the k-mesh weren't among them. In 4 cases VASP, on the same structures, differed by up to 0.02 eV in the barrier (at most 8%) and up to 0.13 eV in the binding energy (29% of that one)."], "members": [{"member": "O in place of one S of the upper face", "rev-vdW-DF2": 2.91, "r²SCAN+rVV10": 2.86, "RPBE": 2.68}, {"member": "no defect", "rev-vdW-DF2": 3.32, "r²SCAN+rVV10": 3.49, "RPBE": 3.12}, {"member": "one S vacancy in the upper face", "rev-vdW-DF2": 2.99, "r²SCAN+rVV10": 3.01, "RPBE": 2.98}, {"member": "one Ta vacancy", "note": "A negative barrier means that those single points put the top's structure under the landing's, so that they show no barrier at that structure. In rev-vdW-DF2 the opening holds the atom 3.5 eV more tightly than the perfect sheet does, so getting away costs more than passing.", "RPBE": 0.01}, {"member": "two S vacancies, one in each face and as close as they can be", "rev-vdW-DF2": 1.99, "r²SCAN+rVV10": 2.15, "RPBE": 1.9}]}, {"quantity": "the atom's binding energy in the deepest minimum that was found at the opening with the sheet's atoms in their places, from the free atom (positive where it binds), in eV", "methods_and_checks": ["Plane-wave PAW DFT in our DFT code, on a neutral, free-standing sheet. r²SCAN+rVV10 (in TaS₂ and NbS₂, rev-vdW-DF2) relaxed the minima and paths, which the learned potential PET-MAD-S 1.6 proposed, and the other functionals are single points at its structures. The barriers are unchecked, as we found no measured one for a metal's passage through a known opening. Against related measurements, mostly on supported sheets or bulk crystals, r²SCAN+rVV10 missed two of our marks. Taking a top under the free atom's energy plus 0.3 eV as passable, it gave 4 of 5 reported outcomes (3 of them inferred with DFT's help), but not the only one that was blocked, Au at bilayer silica. For K on graphene it gave a binding 46% (0.46 eV) stronger, and a height just over 7% lower, than those on graphite, against marks of 25% and 7%. It met our marks on 6 bond lengths in graphene's holes (1.2% off on average; 4 are EXAFS fits of N-doped carbon powders) and on adatoms' sites and magnetism (5 of 6 right, but not Co's site). The search can miss a lower path or minimum. A second one, with other random starts and twice the effort, moved 5 of 58 random cases' barriers by over 0.1 eV: one down by 0.4 eV (53%), and four up by 8 to 14%. Another learned potential led DFT to a barrier over 0.1 eV lower in 2 of 27 (by 4 to 5%), and to such a deeper minimum in 1 of 28 (by 7% of its binding). Cells about twice as large moved 10 barriers by 0.05 eV on average (1.5% of their mean, but 45% of the smallest), and their binding energies by up to 7%, though the cases that depend most on the k-mesh weren't among them. In 4 cases VASP, on the same structures, differed by up to 0.02 eV in the barrier (at most 8%) and up to 0.13 eV in the binding energy (29% of that one)."], "members": [{"member": "O in place of one S of the upper face", "rev-vdW-DF2": 3.66, "r²SCAN+rVV10": 3.64, "RPBE": 3.05}, {"member": "no defect", "rev-vdW-DF2": 3.43, "r²SCAN+rVV10": 3.4, "RPBE": 2.91}, {"member": "one S vacancy in the upper face", "rev-vdW-DF2": 3.28, "r²SCAN+rVV10": 3.47, "RPBE": 2.86}, {"member": "one Ta vacancy", "rev-vdW-DF2": 6.9, "r²SCAN+rVV10": 7.53, "RPBE": 6.61}, {"member": "two S vacancies, one in each face and as close as they can be", "rev-vdW-DF2": 3.71, "r²SCAN+rVV10": 3.93, "RPBE": 3.21}], "agreement": {"margin": 0.1, "all methods": {"on_each_member's_sign": {"agree": 5, "disagree": 0}, "on_each_pair's_order": {"agree": 8, "disagree": 0, "too_close_to_tell": 2}}, "r²SCAN+rVV10 against rev-vdW-DF2": {"on_each_member's_sign": {"agree": 5, "disagree": 0}, "on_each_pair's_order": {"agree": 8, "disagree": 0, "too_close_to_tell": 2}, "mean_difference": 0.198, "mean_absolute_difference_as_percent_of_the_mean_size": 5.2, "mean_absolute_difference_in_changes_between_members_as_percent_of_their_mean_size": 20.7}, "RPBE against rev-vdW-DF2": {"on_each_member's_sign": {"agree": 5, "disagree": 0}, "on_each_pair's_order": {"agree": 8, "disagree": 0, "too_close_to_tell": 2}, "mean_difference": -0.468, "mean_absolute_difference_as_percent_of_the_mean_size": 11.2, "mean_absolute_difference_in_changes_between_members_as_percent_of_their_mean_size": 9.8}}}]}